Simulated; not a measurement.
{"material": "amorphous SiO₂/largely crystalline HfO₂ with an oxide layer of 75% La and 25% P", "family": "dipole layers between amorphous silica and largely crystalline hafnia", "design": {"dopant": "La", "codopant": "P", "share": 25}, "added_cations_1e14_per_cm2": {"La": 5.44, "P": 1.81}, "method": "Learned potentials made this structure. NEP89 quenched the two films, and PET-MAD relaxed them, and then, with every mass set to 25 u, melted the middle of the stack at 5000 K, held it at 3200 K for 4.5 ps, cooled it to 1400 K in 9 ps and then to 100 K, and relaxed it. r²SCAN at 500 eV (PAW, Γ point, dipole correction) then relaxed it for up to 12 steps, towards 0.12 eV/Å. Atoms tagged 0 stayed where the potentials put them, and those tagged 2 moved as one body. The undoped stacks' and crystalline oxides' values were calculated beforehand in the DFT code, with the same PAW files. A threshold shift is the vacuum step of a blank, which is the same stack with a layer of HfO₂, less this stack's. In trials with P alone, no chain of bonds joined the silica to the hafnia in 3 of 16 cells. The shift of such a cell is that of two separate faces with the oxide between them, and not of a bonded gate stack.", "check_against_measurements": "This method missed its check: for six elements, differences between mean shifts were 0.32 V off, where 0.25 was allowed and predicting no change gives 0.44. That supports a large change's direction, and not its size. The other quantities are unchecked. No measured shift was compared for P.", "limits": "There is no silicon channel, gate metal or fixed charge, and the layer was put at the interface by hand. The potentials have no explicit long-range electrostatics. PET-MAD's energies favour large dipoles more than r²SCAN's do, so it probably exaggerates differences between layers. The slab's free faces can set its gap. The melt's height is fixed by an assumed volume for each oxide, which the added thickness mostly repeats.", "note": "This is one small glass. Its step scatters from glass to glass by 0.6 to 1.2 V, depending on the layer, so only the mean of many is a prediction. A state's shares are as the DFT code divides it among the atoms, and another division would give other shares.", "zero_of_the_shifts": "The blank only adds HfO₂ to HfO₂, which should shift nothing, yet its vacuum step lies 0.26 ± 0.05 V from that of the stack with no layer, for an unknown cause. So the zero of these shifts is unsure by about that much, and those from the blank were mostly more negative than the measured ones.", "threshold_shift_of_all_cells_V": {"mean": -0.515, "standard_error": 0.074, "cells": 128, "mean_from_the_stack_with_no_layer": -0.25}, "r2SCAN": {"vacuum_step_hafnia_less_silica_eV": -0.028, "slab_gap_eV": 4.052, "highest_filled_state_shares": {"O": 0.94, "Si": 0.0, "Hf": 0.03, "P": 0.0, "La": 0.03}, "lowest_empty_state_shares": {"O": 0.64, "Si": 0.26, "Hf": 0.01, "P": 0.0, "La": 0.1}, "threshold_shift_V": -1.878, "largest_force_left_eV_per_angstrom": 0.108, "dopants": {"La": {"effective_coordination_number": 5.36, "oxygen_bond_angstrom": 2.431, "share_of_its_oxygens_on_Si": 0.37, "share_of_its_oxygens_on_Hf": 0.59}, "P": {"effective_coordination_number": 3.92, "oxygen_bond_angstrom": 1.54, "share_of_its_oxygens_on_Si": 0.12, "share_of_its_oxygens_on_Hf": 0.62}}, "Si_O_Si_bridges": 44, "oxygens_on_one_Si": 8, "O_O_bonds": 0}, "structure_from_the_learned_potentials": {"cell_angstrom": [10.5, 10.5, 30.0], "elements": "O O O O O Si O Si O O O O Si O Si O Si O Si O O O O Si O Si Si Si O Si O O O Si O Si Si O Si Si O O Si O O Si O Si O O O O O O O Si Si O O O O Si O O O O O O Si O O Si O Hf O O O O Hf Hf O O Hf O O Hf O O Hf O Hf O O O O O Hf O Hf O O O O O O O Hf O O O Hf Hf Hf O O Hf O Hf Hf O O O Hf Hf Hf O O O O O O Hf Hf Hf O O Hf O O O O O O Hf P O O O O La P La O O La O O O O La La O O O O La", "tags": "0001011101010110011000000001011011100000001011011100110001011111101111011222212112112211212122221211222212212112211212122211112221121112111112121111111111111111111111", "positions_angstrom": [[1.98, 3.914, 8.052], [7.871, 2.614, 8.17], [5.545, 5.747, 6.674], [5.256, 7.703, 10.347], [4.013, 0.08, 6.094], [1.25, 0.661, 12.451], [6.577, 7.182, 12.883], [4.133, 3.638, 14.33], [9.98, 6.447, 5.293], [8.736, 4.175, 10.538], [4.756, 4.007, 8.442], [5.489, 1.281, 11.102], [0.583, 4.335, 8.782], [6.79, 9.685, 10.198], [3.731, 7.401, 10.702], [0.914, 9.46, 9.032], [7.845, 2.907, 6.555], [1.58, 2.06, 13.233], [2.246, 10.156, 9.617], [8.814, 4.104, 6.034], [8.344, 1.584, 5.72], [6.611, 7.559, 8.351], [1.002, 4.284, 5.639], [5.262, 9.753, 6.71], [1.362, 9.98, 6.518], [8.335, 0.04, 6.242], [10.143, 5.045, 6.133], [8.688, 1.366, 12.12], [5.351, 8.254, 6.087], [10.014, 5.012, 11.3], [1.686, 9.86, 13.283], [2.798, 0.661, 8.346], [2.779, 4.326, 13.672], [6.289, 10.432, 11.557], [4.61, 2.576, 13.128], [9.176, 7.733, 5.931], [5.084, 4.227, 6.872], [10.095, 8.07, 7.228], [2.203, 3.553, 6.464], [0.196, 9.522, 7.583], [6.27, 3.27, 6.304], [4.989, 9.603, 8.297], [4.723, 2.634, 11.539], [9.394, 0.018, 7.497], [8.499, 1.589, 10.498], [4.238, 4.386, 9.928], [2.123, 1.965, 6.159], [5.212, 7.979, 12.993], [10.124, 0.641, 12.31], [8.394, 5.804, 14.668], [6.756, 10.362, 6.581], [8.835, 9.25, 5.313], [3.789, 7.384, 12.351], [7.618, 0.153, 12.456], [10.26, 2.956, 8.955], [2.582, 0.539, 6.747], [6.294, 7.138, 6.804], [2.965, 8.719, 10.124], [7.734, 7.048, 6.123], [5.308, 9.524, 12.475], [0.661, 5.18, 10.153], [1.285, 3.637, 13.622], [8.294, 2.667, 12.928], [5.377, 4.683, 14.395], [1.96, 0.554, 10.944], [10.331, 5.324, 7.735], [3.437, 3.094, 10.604], [3.532, 5.854, 10.132], [8.762, 2.83, 9.525], [5.521, 4.061, 11.019], [3.7, 4.014, 6.056], [5.931, 8.687, 9.272], [7.391, 8.275, 18.87], [1.774, 7.376, 23.18], [5.271, 0.693, 24.708], [0.023, 1.006, 22.881], [5.27, 3.5, 24.645], [8.674, 7.588, 21.058], [8.774, 2.126, 23.175], [8.298, 9.112, 17.239], [7.55, 0.401, 17.414], [1.771, 0.693, 24.703], [3.562, 8.895, 20.568], [9.693, 9.59, 15.568], [5.275, 8.753, 24.654], [5.275, 7.377, 23.184], [7.103, 2.638, 18.852], [1.159, 5.724, 17.346], [3.524, 10.042, 24.279], [2.136, 4.482, 19.647], [0.025, 10.044, 24.277], [10.244, 1.483, 16.295], [3.523, 1.007, 22.887], [8.774, 5.94, 24.705], [5.269, 5.939, 24.707], [7.028, 8.785, 22.702], [1.546, 6.384, 19.299], [0.023, 6.259, 22.885], [8.805, 6.625, 19.283], [0.335, 7.123, 14.72], [1.772, 5.94, 24.701], [3.523, 6.26, 22.885], [1.77, 3.5, 24.64], [7.023, 6.261, 22.892], [3.407, 7.358, 19.119], [3.517, 3.53, 22.69], [0.021, 4.789, 24.27], [1.74, 7.468, 21.096], [0.023, 8.78, 22.699], [7.03, 8.727, 15.535], [0.07, 9.179, 20.616], [3.519, 4.79, 24.271], [5.272, 2.125, 23.178], [8.796, 10.152, 20.568], [10.366, 2.623, 18.689], [7.025, 10.043, 24.283], [5.368, 7.575, 21.011], [1.772, 2.125, 23.171], [5.163, 6.2, 19.264], [1.777, 8.751, 24.649], [8.772, 3.501, 24.644], [0.018, 3.531, 22.686], [8.578, 2.326, 17.47], [6.832, 3.576, 20.545], [0.074, 3.408, 20.475], [4.879, 4.936, 17.829], [7.021, 3.534, 22.692], [7.024, 1.011, 22.894], [8.775, 8.752, 24.657], [5.475, 7.356, 16.921], [10.208, 5.333, 19.947], [7.022, 4.79, 24.276], [7.02, 9.2, 20.642], [3.524, 3.146, 20.455], [1.738, 2.353, 21.09], [8.778, 0.694, 24.704], [10.083, 5.639, 15.983], [1.881, 9.967, 20.356], [4.907, 4.721, 20.534], [8.992, 4.268, 17.017], [5.33, 2.281, 21.059], [3.532, 8.783, 22.698], [0.05, 7.815, 19.136], [8.775, 7.379, 23.185], [5.537, 8.51, 15.949], [10.059, 10.049, 17.895], [7.17, 5.441, 19.472], [5.207, 9.989, 20.127], [1.563, 10.221, 16.319], [7.269, 4.716, 12.853], [0.082, 0.002, 16.504], [8.85, 7.881, 13.676], [8.724, 2.811, 21.039], [0.292, 4.181, 12.454], [1.838, 3.282, 17.294], [0.642, 4.005, 15.071], [8.89, 6.986, 17.184], [6.972, 2.749, 16.244], [4.749, 8.049, 14.606], [2.137, 8.462, 14.894], [5.329, 1.526, 17.346], [4.82, 9.768, 16.373], [3.514, 2.302, 18.648], [3.784, 2.889, 15.717], [9.248, 6.252, 11.949], [6.677, 5.022, 16.448]]}, "structure_after_r2SCAN": {"cell_angstrom": [10.5, 10.5, 30.0], "elements": "O O O O O Si O Si O O O O Si O Si O Si O Si O O O O Si O Si Si Si O Si O O O Si O Si Si O Si Si O O Si O O Si O Si O O O O O O O Si Si O O O O Si O O O O O O Si O O Si O Hf O O O O Hf Hf O O Hf O O Hf O O Hf O Hf O O O O O Hf O Hf O O O O O O O Hf O O O Hf Hf Hf O O Hf O Hf Hf O O O Hf Hf Hf O O O O O O Hf Hf Hf O O Hf O O O O O O Hf P O O O O La P La O O La O O O O La La O O O O La", "tags": "0001011101010110011000000001011011100000001011011100110001011111101111011222212112112211212122221211222212212112211212122211112221121112111112121111111111111111111111", "positions_angstrom": [[1.98, 3.914, 8.052], [7.871, 2.614, 8.17], [5.545, 5.747, 6.674], [5.191, 7.637, 10.285], [4.013, 0.08, 6.094], [1.149, 0.599, 12.416], [6.463, 7.183, 12.801], [3.986, 3.563, 14.177], [9.98, 6.447, 5.293], [8.677, 4.19, 10.464], [4.756, 4.007, 8.442], [5.386, 1.223, 10.998], [0.583, 4.335, 8.782], [6.752, 9.626, 10.224], [3.661, 7.369, 10.647], [0.914, 9.46, 9.032], [7.845, 2.907, 6.555], [1.427, 2.005, 13.194], [2.235, 10.164, 9.618], [8.814, 4.104, 6.034], [8.344, 1.584, 5.72], [6.611, 7.559, 8.351], [1.002, 4.284, 5.639], [5.262, 9.753, 6.71], [1.362, 9.98, 6.518], [8.335, 0.04, 6.242], [10.143, 5.045, 6.133], [8.614, 1.335, 12.095], [5.351, 8.254, 6.087], [9.944, 5.033, 11.234], [1.6, 9.778, 13.194], [2.798, 0.661, 8.346], [2.644, 4.274, 13.52], [6.184, 10.405, 11.541], [4.423, 2.441, 13.021], [9.176, 7.733, 5.931], [5.084, 4.227, 6.872], [10.095, 8.07, 7.228], [2.203, 3.553, 6.464], [0.196, 9.522, 7.583], [6.27, 3.27, 6.304], [4.989, 9.603, 8.297], [4.588, 2.558, 11.446], [9.394, 0.018, 7.497], [8.47, 1.572, 10.467], [4.15, 4.358, 9.896], [2.123, 1.965, 6.159], [5.085, 7.948, 12.952], [10.023, 0.546, 12.258], [8.22, 5.787, 14.507], [6.756, 10.362, 6.581], [8.835, 9.25, 5.313], [3.694, 7.331, 12.285], [7.497, 0.164, 12.444], [10.26, 2.956, 8.955], [2.582, 0.539, 6.747], [6.294, 7.138, 6.804], [2.953, 8.726, 10.09], [7.734, 7.048, 6.123], [5.183, 9.499, 12.436], [0.633, 5.208, 10.128], [1.151, 3.59, 13.524], [8.243, 2.654, 12.875], [5.23, 4.604, 14.211], [1.912, 0.56, 10.928], [10.331, 5.324, 7.735], [3.329, 3.049, 10.492], [3.446, 5.828, 10.063], [8.755, 2.82, 9.519], [5.397, 4.003, 10.999], [3.7, 4.014, 6.056], [5.897, 8.657, 9.275], [7.166, 8.254, 18.637], [1.495, 7.359, 22.934], [4.993, 0.676, 24.462], [-0.255, 0.989, 22.636], [4.992, 3.483, 24.4], [8.378, 7.541, 20.825], [8.496, 2.109, 22.93], [8.205, 9.111, 17.133], [7.374, 0.364, 17.224], [1.493, 0.676, 24.457], [3.308, 8.877, 20.32], [9.556, 9.564, 15.388], [4.996, 8.736, 24.408], [4.996, 7.36, 22.939], [6.871, 2.632, 18.605], [0.966, 5.776, 17.134], [3.246, 10.024, 24.034], [1.883, 4.481, 19.423], [-0.253, 10.026, 24.032], [10.021, 1.494, 15.999], [3.244, 0.99, 22.642], [8.495, 5.924, 24.46], [4.99, 5.922, 24.462], [6.749, 8.768, 22.457], [1.261, 6.38, 19.084], [-0.255, 6.242, 22.64], [8.525, 6.585, 19.061], [0.165, 7.096, 14.568], [1.493, 5.922, 24.455], [3.244, 6.243, 22.64], [1.491, 3.483, 24.395], [6.744, 6.244, 22.647], [3.121, 7.346, 18.884], [3.238, 3.512, 22.445], [-0.258, 4.772, 24.024], [1.442, 7.479, 20.853], [-0.256, 8.763, 22.454], [6.855, 8.669, 15.488], [-0.161, 9.162, 20.386], [3.241, 4.773, 24.026], [4.994, 2.108, 22.933], [8.541, 10.108, 20.289], [10.146, 2.62, 18.445], [6.746, 10.026, 24.038], [5.094, 7.551, 20.755], [1.494, 2.108, 22.926], [4.867, 6.178, 19.004], [1.498, 8.734, 24.403], [8.494, 3.484, 24.398], [-0.26, 3.514, 22.441], [8.384, 2.283, 17.241], [6.56, 3.56, 20.299], [-0.19, 3.386, 20.233], [4.543, 4.873, 17.602], [6.743, 3.517, 22.447], [6.745, 0.994, 22.648], [8.496, 8.735, 24.412], [5.276, 7.281, 16.86], [9.947, 5.32, 19.712], [6.743, 4.774, 24.031], [6.768, 9.164, 20.406], [3.267, 3.148, 20.251], [1.467, 2.343, 20.85], [8.5, 0.677, 24.459], [9.871, 5.606, 15.816], [1.637, 9.953, 20.098], [4.65, 4.713, 20.305], [8.763, 4.246, 16.819], [5.073, 2.265, 20.81], [3.254, 8.766, 22.452], [-0.249, 7.825, 18.885], [8.496, 7.362, 22.94], [5.376, 8.442, 15.902], [9.935, 10.142, 17.691], [6.88, 5.408, 19.155], [4.957, 9.961, 19.871], [1.406, 10.292, 16.108], [7.18, 4.694, 12.751], [-0.08, 0.047, 16.274], [8.713, 7.905, 13.567], [8.455, 2.803, 20.79], [0.171, 4.139, 12.356], [1.74, 3.333, 17.124], [0.503, 3.991, 14.952], [8.677, 6.95, 16.976], [6.772, 2.684, 16.022], [4.605, 7.978, 14.548], [1.976, 8.397, 14.862], [5.141, 1.467, 17.185], [4.623, 9.679, 16.314], [3.297, 2.272, 18.467], [3.622, 2.823, 15.558], [9.183, 6.286, 11.844], [6.453, 4.95, 16.32]]}, "run_times": ["melt and quench of 2 cells with the learned potential PET-MAD, 64 runs (166 atoms): 2,518 to 6,995 s each on 4 vCPUs (AMD EPYC, Intel Xeon).", "r²SCAN relaxation, 128 runs (166 atoms): 120 to 967 s each on 16 vCPUs (AMD EPYC, Intel Xeon).", "HSE06 single point, 4 runs (166 atoms): 465 to 1,938 s each on 16 vCPUs (AMD EPYC, Intel Xeon)."]}